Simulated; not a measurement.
{"material": "amorphous SiO₂/largely crystalline HfO₂ with an oxide layer of 50% B and 50% P", "family": "dipole layers between amorphous silica and largely crystalline hafnia", "design": {"dopant": "P", "codopant": "B", "share": 50}, "added_cations_1e14_per_cm2": {"B": 3.63, "P": 3.63}, "method": "Learned potentials made this structure. NEP89 quenched the two films, and PET-MAD relaxed them, and then, with every mass set to 25 u, melted the middle of the stack at 5000 K, held it at 3200 K for 4.5 ps, cooled it to 1400 K in 9 ps and then to 100 K, and relaxed it. r²SCAN at 500 eV (PAW, Γ point, dipole correction) then relaxed it for up to 12 steps, towards 0.12 eV/Å. Atoms tagged 0 stayed where the potentials put them, and those tagged 2 moved as one body. The undoped stacks' and crystalline oxides' values were calculated beforehand in the DFT code, with the same PAW files. A threshold shift is the vacuum step of a blank, which is the same stack with a layer of HfO₂, less this stack's. In trials with P alone, no chain of bonds joined the silica to the hafnia in 3 of 16 cells. The shift of such a cell is that of two separate faces with the oxide between them, and not of a bonded gate stack.", "check_against_measurements": "This method missed its check: for six elements, differences between mean shifts were 0.32 V off, where 0.25 was allowed and predicting no change gives 0.44. That supports a large change's direction, and not its size. The other quantities are unchecked. No measured shift was compared for B. No measured shift was compared for P.", "limits": "There is no silicon channel, gate metal or fixed charge, and the layer was put at the interface by hand. The potentials have no explicit long-range electrostatics. PET-MAD's energies favour large dipoles more than r²SCAN's do, so it probably exaggerates differences between layers. The slab's free faces can set its gap. The melt's height is fixed by an assumed volume for each oxide, which the added thickness mostly repeats.", "note": "This is one small glass. Its step scatters from glass to glass by 0.6 to 1.2 V, depending on the layer, so only the mean of many is a prediction. A state's shares are as the DFT code divides it among the atoms, and another division would give other shares.", "zero_of_the_shifts": "The blank only adds HfO₂ to HfO₂, which should shift nothing, yet its vacuum step lies 0.26 ± 0.05 V from that of the stack with no layer, for an unknown cause. So the zero of these shifts is unsure by about that much, and those from the blank were mostly more negative than the measured ones.", "threshold_shift_of_all_cells_V": {"mean": -0.343, "standard_error": 0.113, "cells": 126, "mean_from_the_stack_with_no_layer": -0.078}, "r2SCAN": {"vacuum_step_hafnia_less_silica_eV": -0.301, "slab_gap_eV": 4.192, "highest_filled_state_shares": {"O": 0.96, "Si": 0.0, "Hf": 0.04, "P": 0.0, "B": 0.0}, "lowest_empty_state_shares": {"O": 0.38, "Si": 0.0, "Hf": 0.62, "P": 0.0, "B": 0.0}, "threshold_shift_V": -1.489, "largest_force_left_eV_per_angstrom": 0.112, "dopants": {"B": {"effective_coordination_number": 2.91, "oxygen_bond_angstrom": 1.373, "share_of_its_oxygens_on_Si": 0.2, "share_of_its_oxygens_on_Hf": 0.6}, "P": {"effective_coordination_number": 3.94, "oxygen_bond_angstrom": 1.537, "share_of_its_oxygens_on_Si": 0.12, "share_of_its_oxygens_on_Hf": 0.75}}, "Si_O_Si_bridges": 45, "oxygens_on_one_Si": 6, "O_O_bonds": 0}, "structure_from_the_learned_potentials": {"cell_angstrom": [10.5, 10.5, 30.0], "elements": "O O Si O Si O Si O O O O Si O Si O O Si O O O O O O Si O O O O Si O O O Si Si Si O O Si O O Si O Si O O Si Si O O Si O Si Si O Si Si O O O O O O O O O O O Si O O Si Si Hf O O Hf O Hf Hf O O O O O O Hf O Hf O O O O O Hf Hf O Hf Hf O O Hf Hf O O Hf Hf Hf O O Hf O Hf O O O O O O Hf Hf O O O Hf O Hf O O O O O O O O O O O O Hf O O O Hf Hf P O O O O P O O O O O O O O O O B O B B O B P P", "tags": "111000110001001010101111110011110111101001001100010100001011100110110101222222112212222211212222122111211211212111222212121211211121111121121121111111111111111111111111", "positions_angstrom": [[7.406, 3.349, 10.914], [3.11, 5.61, 10.203], [0.038, 4.819, 11.645], [10.055, 2.446, 9.246], [4.059, 4.326, 6.296], [10.076, 6.903, 8.088], [2.233, 6.65, 11.043], [8.188, 2.108, 12.91], [9.13, 8.247, 6.209], [6.52, 6.773, 8.051], [8.006, 0.011, 6.141], [4.278, 8.788, 10.94], [5.602, 4.932, 6.23], [1.937, 6.441, 5.988], [1.279, 7.48, 10.028], [5.473, 0.71, 6.878], [7.682, 6.289, 13.603], [7.048, 4.171, 8.283], [8.404, 6.93, 12.306], [9.766, 10.467, 7.994], [8.889, 0.626, 10.623], [5.578, 8.146, 10.214], [3.431, 9.6, 9.795], [3.045, 0.67, 9.659], [4.99, 3.93, 9.892], [9.676, 5.561, 10.459], [3.003, 5.303, 5.45], [2.064, 6.485, 7.613], [8.902, 0.742, 12.275], [9.395, 4.38, 12.687], [2.257, 3.302, 9.434], [6.889, 7.522, 14.312], [3.913, 1.186, 6.722], [8.379, 6.502, 10.75], [6.578, 4.253, 9.854], [4.613, 9.849, 12.137], [1.229, 5.859, 12.07], [9.46, 9.825, 6.504], [6.977, 5.73, 10.43], [7.665, 1.368, 8.336], [1.809, 9.397, 6.245], [8.226, 7.834, 9.854], [6.841, 5.403, 7.227], [6.835, 9.361, 8.254], [8.174, 10.056, 13.11], [0.988, 2.515, 10.012], [6.793, 7.977, 9.11], [0.389, 10.054, 5.72], [3.007, 0.001, 6.013], [4.114, 0.903, 12.243], [3.948, 2.685, 6.004], [3.501, 4.316, 9.351], [1.074, 7.456, 8.448], [0.328, 6.162, 5.683], [9.141, 1.09, 9.01], [9.542, 6.713, 6.561], [2.626, 1.078, 12.869], [3.537, 4.511, 7.777], [4.044, 1.433, 10.713], [7.025, 4.814, 13.17], [0.692, 3.378, 11.335], [3.166, 1.264, 8.168], [1.465, 8.93, 7.808], [0.888, 2.766, 14.149], [3.306, 7.688, 11.661], [2.218, 7.992, 5.483], [10.479, 0.761, 12.744], [7.952, 3.64, 12.436], [8.254, 5.712, 6.448], [1.516, 0.982, 10.149], [6.946, 0.243, 7.384], [1.216, 1.25, 13.626], [9.823, 8.709, 24.113], [2.819, 2.212, 22.544], [8.068, 4.616, 24.539], [8.072, 0.802, 23.024], [9.818, 2.214, 22.541], [4.57, 0.802, 23.027], [5.574, 3.733, 16.917], [6.318, 9.164, 16.686], [2.82, 7.46, 22.527], [1.071, 9.854, 24.545], [8.508, 8.454, 20.362], [8.074, 9.858, 24.545], [9.822, 4.932, 22.725], [6.322, 8.711, 24.117], [6.32, 10.187, 22.735], [1.073, 6.048, 23.007], [6.114, 7.773, 19.411], [8.014, 0.506, 20.793], [4.568, 9.857, 24.55], [4.237, 7.394, 17.086], [9.826, 7.46, 22.525], [2.822, 3.465, 24.125], [6.321, 3.468, 24.121], [8.069, 2.172, 24.496], [2.833, 5.067, 20.364], [9.82, 3.466, 24.123], [9.823, 10.186, 22.729], [9.362, 4.371, 16.541], [6.137, 7.312, 17.574], [6.388, 5.024, 20.276], [4.572, 2.17, 24.501], [4.604, 5.811, 20.925], [6.466, 9.393, 20.51], [1.071, 0.801, 23.023], [7.778, 1.712, 19.041], [1.038, 0.374, 20.934], [1.071, 7.412, 24.483], [9.824, 9.962, 20.324], [1.072, 4.61, 24.541], [0.28, 3.783, 17.881], [1.107, 5.862, 20.978], [6.175, 0.152, 18.919], [6.321, 4.933, 22.719], [8.074, 7.418, 24.478], [6.316, 2.213, 22.54], [2.823, 4.93, 22.727], [2.646, 9.685, 20.467], [8.072, 6.051, 23.005], [6.764, 2.006, 17.274], [4.573, 4.614, 24.541], [6.926, 3.206, 19.911], [2.821, 8.709, 24.115], [0.646, 8.45, 20.116], [7.498, 9.389, 14.865], [1.067, 2.167, 24.498], [4.569, 9.817, 21.025], [10.317, 5.454, 18.811], [9.071, 9.809, 16.053], [6.323, 7.463, 22.526], [2.891, 6.164, 18.771], [8.097, 5.864, 20.824], [4.097, 3.323, 20.323], [3.209, 0.173, 16.73], [9.527, 2.582, 18.721], [4.575, 7.417, 24.478], [5.153, 1.723, 13.166], [5.33, 0.492, 17.051], [2.821, 10.185, 22.731], [9.227, 10.406, 18.388], [3.068, 1.031, 19.586], [4.572, 6.049, 23.006], [9.911, 6.773, 20.24], [3.377, 2.467, 19.272], [1.549, 4.354, 15.987], [3.985, 4.797, 16.364], [4.937, 2.28, 15.503], [3.049, 8.639, 18.838], [8.353, 5.405, 16.129], [8.831, 5.965, 14.757], [0.72, 10.086, 17.19], [2.103, 3.414, 19.097], [5.944, 5.24, 18.305], [6.049, 0.372, 14.959], [1.704, 7.458, 16.955], [8.068, 6.59, 17.061], [2.837, 4.236, 14.273], [4.275, 2.422, 18.016], [1.387, 1.963, 16.967], [1.623, 3.728, 14.696], [1.404, 0.37, 14.991], [5.405, 1.515, 14.491], [2.932, 4.611, 15.62], [7.0, 4.7, 15.872], [9.794, 10.092, 17.167], [2.87, 7.435, 17.84], [1.734, 0.57, 16.513]]}, "structure_after_r2SCAN": {"cell_angstrom": [10.5, 10.5, 30.0], "elements": "O O Si O Si O Si O O O O Si O Si O O Si O O O O O O Si O O O O Si O O O Si Si Si O O Si O O Si O Si O O Si Si O O Si O Si Si O Si Si O O O O O O O O O O O Si O O Si Si Hf O O Hf O Hf Hf O O O O O O Hf O Hf O O O O O Hf Hf O Hf Hf O O Hf Hf O O Hf Hf Hf O O Hf O Hf O O O O O O Hf Hf O O O Hf O Hf O O O O O O O O O O O O Hf O O O Hf Hf P O O O O P O O O O O O O O O O B O B B O B P P", "tags": "111000110001001010101111110011110111101001001100010100001011100110110101222222112212222211212222122111211211212111222212121211211121111121121121111111111111111111111111", "positions_angstrom": [[7.384, 3.197, 10.839], [3.061, 5.543, 10.204], [0.019, 4.73, 11.617], [10.055, 2.446, 9.246], [4.059, 4.326, 6.296], [10.076, 6.903, 8.088], [2.19, 6.588, 11.044], [8.188, 1.904, 12.844], [9.13, 8.247, 6.209], [6.52, 6.773, 8.051], [8.006, 0.011, 6.141], [4.249, 8.709, 10.898], [5.602, 4.932, 6.23], [1.937, 6.441, 5.988], [1.262, 7.448, 10.028], [5.473, 0.71, 6.878], [7.685, 5.995, 13.59], [7.048, 4.171, 8.283], [8.418, 6.724, 12.338], [9.766, 10.467, 7.994], [8.897, 0.529, 10.578], [5.55, 8.084, 10.173], [3.414, 9.55, 9.762], [3.042, 0.626, 9.646], [4.968, 3.866, 9.875], [9.66, 5.468, 10.422], [3.003, 5.303, 5.45], [2.064, 6.485, 7.613], [8.889, 0.528, 12.237], [9.369, 4.191, 12.6], [2.231, 3.266, 9.367], [6.87, 7.193, 14.313], [3.913, 1.186, 6.722], [8.358, 6.4, 10.757], [6.558, 4.176, 9.844], [4.62, 9.741, 12.092], [1.175, 5.805, 12.061], [9.46, 9.825, 6.504], [6.954, 5.631, 10.456], [7.665, 1.368, 8.336], [1.809, 9.397, 6.245], [8.191, 7.765, 9.905], [6.841, 5.403, 7.227], [6.835, 9.361, 8.254], [8.154, 9.832, 13.053], [0.998, 2.476, 9.998], [6.793, 7.977, 9.11], [0.389, 10.054, 5.72], [3.007, 0.001, 6.013], [4.114, 0.782, 12.228], [3.948, 2.685, 6.004], [3.483, 4.269, 9.343], [1.074, 7.456, 8.448], [0.328, 6.162, 5.683], [9.141, 1.09, 9.01], [9.542, 6.713, 6.561], [2.619, 0.89, 12.838], [3.537, 4.511, 7.777], [4.038, 1.369, 10.716], [6.994, 4.562, 13.118], [0.76, 3.322, 11.337], [3.166, 1.264, 8.168], [1.465, 8.93, 7.808], [0.852, 2.427, 14.188], [3.286, 7.617, 11.632], [2.218, 7.992, 5.483], [10.47, 0.504, 12.684], [7.939, 3.425, 12.367], [8.254, 5.712, 6.448], [1.511, 0.939, 10.12], [6.946, 0.243, 7.384], [1.201, 0.944, 13.6], [9.842, 7.998, 24.093], [2.838, 1.501, 22.524], [8.087, 3.905, 24.52], [8.09, 0.091, 23.005], [9.836, 1.503, 22.521], [4.589, 0.091, 23.008], [5.634, 3.254, 16.94], [6.328, 8.724, 16.607], [2.838, 6.749, 22.508], [1.09, 9.143, 24.525], [8.506, 7.877, 20.38], [8.093, 9.147, 24.526], [9.84, 4.222, 22.705], [6.34, 8.0, 24.097], [6.338, 9.476, 22.716], [1.091, 5.337, 22.988], [6.116, 7.305, 19.329], [8.027, -0.067, 20.739], [4.586, 9.146, 24.53], [4.252, 6.887, 17.054], [9.845, 6.749, 22.505], [2.84, 2.754, 24.106], [6.339, 2.758, 24.101], [8.087, 1.461, 24.477], [2.839, 4.506, 20.331], [9.838, 2.755, 24.103], [9.841, 9.476, 22.709], [9.463, 3.949, 16.426], [6.157, 6.846, 17.508], [6.401, 4.446, 20.257], [4.591, 1.459, 24.481], [4.62, 5.205, 20.894], [6.486, 8.882, 20.463], [1.09, 0.09, 23.003], [7.788, 1.148, 18.978], [1.05, -0.222, 20.907], [1.09, 6.701, 24.464], [9.841, 9.364, 20.292], [1.09, 3.899, 24.521], [0.283, 3.27, 17.832], [1.117, 5.25, 20.953], [6.169, -0.366, 18.867], [6.34, 4.222, 22.7], [8.092, 6.707, 24.459], [6.335, 1.502, 22.521], [2.841, 4.219, 22.707], [2.672, 9.156, 20.424], [8.09, 5.34, 22.986], [6.779, 1.475, 17.212], [4.591, 3.904, 24.522], [6.889, 2.631, 19.811], [2.839, 7.998, 24.096], [0.644, 7.86, 20.083], [7.476, 9.064, 14.8], [1.085, 1.456, 24.478], [4.588, 9.357, 20.975], [10.307, 4.884, 18.809], [9.058, 9.422, 15.976], [6.342, 6.752, 22.507], [2.923, 5.608, 18.733], [8.116, 5.232, 20.804], [4.073, 2.726, 20.329], [3.191, -0.319, 16.636], [9.509, 2.041, 18.591], [4.593, 6.706, 24.459], [5.175, 1.524, 13.181], [5.311, 0.017, 17.014], [2.84, 9.474, 22.712], [9.257, 9.832, 18.343], [3.034, 0.477, 19.472], [4.59, 5.338, 22.986], [9.916, 6.194, 20.259], [3.37, 1.923, 19.235], [1.652, 3.907, 16.028], [4.098, 4.337, 16.291], [4.895, 1.84, 15.533], [3.05, 8.088, 18.812], [8.389, 4.94, 16.081], [8.812, 5.594, 14.729], [0.728, 9.578, 17.071], [2.106, 2.878, 19.048], [5.986, 4.762, 18.286], [5.997, -0.026, 14.874], [1.722, 6.901, 16.924], [8.086, 6.089, 17.048], [2.827, 3.883, 14.23], [4.293, 1.929, 17.996], [1.368, 1.467, 16.898], [1.643, 3.359, 14.715], [1.408, -0.046, 14.883], [5.382, 1.158, 14.485], [3.01, 4.178, 15.594], [7.068, 4.174, 15.838], [9.805, 9.609, 17.099], [2.885, 6.886, 17.813], [1.727, 0.089, 16.42]]}, "run_times": ["melt and quench of 2 cells with the learned potential PET-MAD, 64 runs (168 atoms): 2,124 to 6,098 s each on 4 vCPUs (AMD EPYC, Intel Xeon).", "r²SCAN relaxation, 128 runs (168 atoms): 118 to 1,279 s each on 16 vCPUs (AMD EPYC, Intel Xeon).", "HSE06 single point, 4 runs (168 atoms): 417 to 1,063 s each on 16 vCPUs (AMD EPYC, Intel Xeon)."]}